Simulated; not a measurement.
{"formula": "AgScCr2O8·2H2O", "space_group": "P-1", "property": "Seebeck coefficient against doping and temperature", "of": {"carriers": "holes"}, "method": {"name": "Boltzmann equation at a constant relaxation time, on r²SCAN's bands with spin–orbit coupling", "program": "The DFT code and BoltzTraP2 26.3.1", "known_error": "In our only tests with gaps over 1 eV in r²SCAN, on three oxides and TiCoSb, whose gaps reach 2.2 eV, it fell short of all 14 measured coefficients, typically by a third."}, "notes": ["BoltzTraP2 interpolated the bands from 194 k-points that symmetry leaves distinct, and misses further points near the edges by about 2 meV.", "Each mass is that of one parabolic band with as many holes and the same conductivity or Seebeck coefficient.", "The values without an axis are for grains of all orientations side by side. In so low a symmetry the axes are the conductivity's principal ones, which are found anew at each doping and temperature.", "While one sign of carrier conducts, the coefficient depends on how the relaxation time changes with energy, and not on its length. The second set of values has scattering in proportion to the density of states, which in doped crystals missed measurements by more, nearly always falling short, and sometimes had the wrong sign.", "The highest power factor is sought among the dopings of 10¹⁷ to 10²¹ per cm³ that give the coefficient the carriers' own sign, and leave the Fermi level within 0.5 eV of the gap.", "Doping only moves the Fermi level in the static crystal's bands, which is crude at 10²¹ per cm³. Phonon drag and polarons are left out, and whether the crystal can be so doped or so heated isn't calculated.", "The remaining notes are on the crystal's structure and ground state.", "The gap in r²SCAN is typically 20 to 30% too narrow, by our tests."], "caution": "Some of these results are doubtful; see the notes after them.", "values": {"net_doping_per_cm3": [1e+18, 1e+19, 1e+20, 1e+21], "seebeck_coefficient_microvolt_per_K": {"300 K": [703, 505, 308, 124], "600 K": [760, 562, 363, 161], "900 K": [720, 576, 377, 172]}, "seebeck_coefficient_with_scattering_by_density_of_states_microvolt_per_K": {"300 K": [629, 431, 234, 48], "600 K": [715, 516, 317, 116], "900 K": [706, 545, 346, 142]}, "seebeck_coefficient_by_axis_microvolt_per_K": {"best conducting": {"300 K": [714, 516, 320, 136], "600 K": [768, 569, 370, 168], "900 K": [756, 581, 382, 177]}, "second": {"300 K": [689, 491, 295, 108], "600 K": [752, 553, 354, 152], "900 K": [711, 570, 372, 167]}, "third": {"300 K": [690, 491, 295, 109], "600 K": [750, 551, 353, 150], "900 K": [618, 567, 369, 164]}}, "conductivity_over_relaxation_time_1e18_per_ohm_m_s": {"300 K": [0.0022, 0.022, 0.21, 1.5], "600 K": [0.00086, 0.0086, 0.084, 0.71], "900 K": [0.00054, 0.0053, 0.052, 0.45]}, "conductivity_over_relaxation_time_by_axis_1e18_per_ohm_m_s": {"best conducting": {"300 K": [0.0035, 0.035, 0.34, 2.5], "600 K": [0.0015, 0.015, 0.15, 1.2], "900 K": [0.00095, 0.0094, 0.092, 0.81]}, "second": {"300 K": [0.0018, 0.018, 0.17, 1.1], "600 K": [0.00063, 0.0063, 0.061, 0.5], "900 K": [0.00038, 0.0037, 0.036, 0.31]}, "third": {"300 K": [0.0013, 0.013, 0.12, 0.82], "600 K": [0.00047, 0.0047, 0.046, 0.37], "900 K": [0.0003, 0.0027, 0.027, 0.23]}}, "undoped_seebeck_coefficient_microvolt_per_K": {"900 K": -760}, "undoped_seebeck_coefficient_with_scattering_by_density_of_states_microvolt_per_K": {"900 K": -636}, "undoped_seebeck_coefficient_by_axis_microvolt_per_K": {"best conducting": {"900 K": -906}, "second": {"900 K": -489}, "third": {"900 K": -687}}, "undoped_conductivity_over_relaxation_time_1e18_per_ohm_m_s": {"900 K": 0.00025}, "undoped_conductivity_over_relaxation_time_by_axis_1e18_per_ohm_m_s": {"best conducting": {"900 K": 0.0004}, "second": {"900 K": 0.00017}, "third": {"900 K": 0.00016}}, "undoped_carriers_of_each_sign_per_cm3": {"900 K": 6.8e+16}, "fermi_level_below_the_valence_band_top_eV": {"300 K": [-0.16, -0.1, -0.04, 0.03], "600 K": [-0.39, -0.27, -0.15, -0.03], "900 K": [-0.63, -0.45, -0.27, -0.08]}, "conductivity_mass_in_electron_masses": {"300 K": [13, 13, 13, 19], "600 K": [33, 33, 33, 40], "900 K": [53, 54, 54, 62]}, "seebeck_mass_in_electron_masses": {"300 K": [5.1, 5.1, 5.1, 4.7], "600 K": [4.0, 3.9, 3.9, 3.4], "900 K": [2.9, 2.9, 2.9, 2.5]}, "highest_power_factor_over_relaxation_time_1e10_W_per_m_K2_s": {"300 K": 2.8, "600 K": 2.0, "900 K": 1.4}, "doping_at_that_power_factor_per_cm3": {"300 K": 4e+20, "600 K": 6e+20, "900 K": 7e+20}, "seebeck_coefficient_at_that_power_factor_microvolt_per_K": {"300 K": 190, "600 K": 202, "900 K": 204}, "gap_of_these_bands_eV": 1.67}, "structure": {"cell": {"a": 5.585, "b": 6.04, "c": 7.32, "alpha": 110.95, "beta": 90.16, "gamma": 117.43}, "sites": [["Ag", "1a", 0, 0, 0], ["Sc", "1b", 0, 0, 0.5], ["Cr", "2i", 0.3647, 0.7627, 0.1825], ["O", "2i", 0.1744, 0.9201, 0.2474], ["O", "2i", 0.2196, 0.4201, 0.5613], ["O", "2i", 0.2153, 0.4786, 0.2118], ["O", "2i", 0.319, 0.0367, 0.6759], ["O", "2i", 0.3883, 0.7025, 0.9539], ["H", "2i", 0.2415, 0.493, 0.459], ["H", "2i", 0.2938, 0.5633, 0.697]], "relaxed_in": "r²SCAN", "starting_structure": "a measured one from the Crystallography Open Database"}, "ground_state": {"method": "r²SCAN", "program": "dft", "energy_above_hull_meV_per_atom": 0, "magnetic_order": "none"}, "notes_on_the_results": {"notes": ["The undoped crystal's own electrons and holes change the coefficient by 10 μV/K or more up to 10¹⁸ per cm³ at 900 K, and the second set's often at heavier doping and lower temperature too. Those values hang on the gap, and on giving electrons and holes the same relaxation time. r²SCAN usually makes a gap too narrow. HSE06 gives these bands a gap of 2.81 eV.", "The holes are so heavy that they may hop rather than move in bands, which the calculation assumes.", "The bands have a gap of 1.67 eV, against a gap of 1.70 eV without spin–orbit coupling.", "Within 0.3 eV of their top, the valence bands have maxima at the zone-boundary point k = (0.5, −0.5, 0.5) (one valley). Here k is in the reciprocal axes of the conventional cell. Valleys with a barrier of under 15 meV between them count as one.", "The undoped values hang on the gap, and the coefficient above all on the assumption that electrons and holes have the same relaxation time. At 900 K they hold only for a perfect crystal, since a real one's defects can outnumber so few carriers. At 900 K the coefficient can be tens of μV/K off, since the sums count no state over 18 kT from the Fermi level. At 300 and 600 K the gap is too wide for the sums to give them."]}, "run_times": {"this_property": ["r²SCAN+SOC single point with band energies, 2 runs (18 atoms, 48 k-points): 21 s (bands at 106 k-points) and 26 s (bands at 128 k-points) on 16 vCPUs (AMD EPYC).", "BoltzTraP2, band interpolation and Boltzmann transport (18 atoms, 7 bands, 194 irreducible k-points): 5 s on 4 vCPUs (AMD EPYC).", "BoltzTraP2, band interpolation and search for valleys (18 atoms, 7 bands, 194 irreducible k-points): 4 s on 4 vCPUs (AMD EPYC).", "Together these used 13 vCPU-minutes."]}}